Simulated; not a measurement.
{"capacitor": "A film of wurtzite Ga₀.₆₇Sc₀.₃₃N (0001), 8 cation planes thick, at the polar bulk's lattice, between B-ended ZrB₂(0001) electrodes", "model": "It's a periodic stack at 0 K, which starts as one domain with abrupt, coherent interfaces, though the search may move their outermost anions. One slab of the electrode joins the film's top to the next image's bottom, which shorts the capacitor. The cell's area is 28.4 Å², each plane has 3 of the film's cations, and the electrodes are strained onto it. The alloy is one ordered arrangement, with the same composition in every layer, and its rarer cations in zigzag chains of neighbours across the film, so its gap can differ from a random alloy's. Unless a change is named, the film starts stoichiometric, in whole bilayers. Polarisation is counted from the flat, layered form's, so it points to the metal-polar face.", "method": "Plane-wave PAW DFT in VASP 6.6.1 at 520 eV, with 5 irreducible k-points, Gaussian smearing of 0.15 eV and no spin. For each face the learned potential PET-MAD proposed structures, from a basin-hopping search of the registry and the outermost atoms' places, at one orientation of the electrode. Where it found several low ones, they were ranked by three DFT steps each, in a film of 6 cation planes whose middle was held as in the bulk. The whole stack's atoms and its third cell vector were then relaxed in r²SCAN+rVV10, with PET-MAD proposing the steps. Every other method is a single point on that structure. A barrier is the distance from the Fermi level to the film's band edge, extrapolated to its outermost cations along the straight line of the electrostatic potential at its middle's atoms, whose slope is the field. In a polar (001) fluorite that line is fitted with a tail from each face, which falls to 31% a plane, so its field is the one that the middle would have without the faces' distortions. r²SCAN+rVV10's edges are those of a crystal that repeats the film's middle, on a Γ-centred mesh and without spin–orbit coupling. Each other method's edges are those, moved by its difference from r²SCAN+rVV10 in the bulk. r²SCAN+rVV10, PBEsol, LDA and RPBE, whose gaps are too small, are each self-consistent in the whole stack. The values with HSE06's edges keep r²SCAN+rVV10's potential and Fermi level in the stack. The polarisation is the Berry phase of the crystal that repeats the middle, and the displacement field adds the electrons' response to the film's field, by PBEsol's optical permittivity. A layer's offset is null where it lacks a fifth or more of the bulk's anions. A contact is a pair within 1.2 times the sum of its covalent radii, and isn't a bond where anions lie between two metals.", "known_errors": "These ideal interfaces miss our marks against measured ones, which are rough, oxidised and full of defects. Our 52 barriers with HSE06's edges are a mean of 0.6 eV (28%) off, counting three that we couldn't calculate as wholly wrong, and their changes between electrodes 0.47 eV (94%), with 71% of signs right. In GaN the Fermi level always came out too near the valence band, by up to 1.2 eV. In our own tests, HSE06 in the whole stack differed from its edges alone by a mean of 0.15 eV, and by up to 0.7 (25%). An electrode twice as thick moved two stacks' barriers by up to 0.07 eV (3%), and Quantum ESPRESSO matched VASP's PBEsol barriers to a mean of 0.01 eV (under 1%). The barriers' changes on switching also miss our mark. Eight are a mean of 0.7 eV (130%) from measured ones, which is worse than guessing no change. SrRuO₃'s screening length on BaTiO₃ is 2.1 and 3.4 times two measured ones. An electrode twice as thick moved two stacks' changes by 0.05 eV (14 and 10%). Faces of nearly the same energy can have very different barriers, and the search can miss a lower one. Between HfO₂, Hf₀.₅Zr₀.₅O₂ and ZrO₂ on one electrode, beyond the usual shift between those films, 30% of the barriers differed by over 0.25 eV (14% of their mean), and the worst by 2.5 eV, which can reverse the change on switching. So such a difference may come from the face that was found, and not from the film or electrode.", "numerical_checks": "The relaxation took 3 DFT points, and left a largest force of 0.029 eV/Å. A single point with spin ended with no moment over 0.05 µB. A finer k-mesh moves PBEsol's barriers by up to 0.045 eV (1.5% of its gap), and the voltage across the film from 0.891 to 0.820 V (by 8%).", "the_film's_bulk": {"lattice": "stress-free", "atoms_in_its_cell": 12, "that_cell's_r²SCAN+rVV10_edges_A": [5.725, 5.725, 5.174], "angles_deg": [90.0, 90.0, 120.0], "gaps_eV": {"r²SCAN+rVV10": 3.49, "PBEsol": 3.05, "LDA": 3.09, "RPBE": 3.19, "HSE06": 4.32}, "the_polar_phase's_r²SCAN+rVV10_polarisation_across_the_film_uC_per_cm2": 114.9, "its_PBEsol_optical_permittivity": 6.32}, "the_electrodes": {"crystal": "AlB₂-type ZrB₂", "face": "B-ended ZrB₂(0001)", "r²SCAN+rVV10_bulk_a_b_c_A": [3.165, 3.165, 3.546], "principal_strains_to_fit_the_film_percent": [4.4, 4.4], "atomic_planes": 7, "atoms_in_its_first_plane": {"B": 6}}, "on_switching": {"about": "The downward state is the upward one inverted. Each polarity has its own lowest interfaces, so these include any change in their bonding or registry, which a real electrode may not follow. The effective screening length is ε₀ times the barrier's change over the displacement field's, and is negative where that bonding outweighs the imperfect screening.", "either_electrode": {"electron_barrier_with_the_polarisation_pointing_away_less_towards_it_eV": {"r²SCAN+rVV10": -0.99, "PBEsol": -0.89, "LDA": -0.86, "RPBE": -0.91, "the_methods_agree_in_sign": "yes", "PBEsol_on_a_finer_k-mesh": -0.82}, "r²SCAN+rVV10_effective_screening_length_A": -0.036}}, "polarised_upwards": {"outcome": "It stays polar, with 104% of the bulk's polarisation across its middle.", "between_the_outermost_cation_planes_A": 18.21, "barriers_at_the_bottom_and_top_eV": {"HSE06's edges on r²SCAN+rVV10's line-up": {"for_electrons": [1.6, 2.6], "for_holes": [2.73, 1.74]}, "r²SCAN+rVV10": {"for_electrons": [1.27, 2.27], "for_holes": [2.22, 1.23]}, "PBEsol": {"for_electrons": [1.07, 1.96], "for_holes": [1.99, 1.1]}, "LDA": {"for_electrons": [1.13, 1.99], "for_holes": [1.98, 1.11]}, "RPBE": {"for_electrons": [1.17, 2.08], "for_holes": [2.02, 1.11]}, "PBEsol_on_a_finer_k-mesh": {"for_electrons": [1.11, 1.93], "for_holes": [1.94, 1.12]}}, "upward_field_in_the_film_MV_per_cm": {"r²SCAN+rVV10": 5.4, "PBEsol": 4.9, "LDA": 4.7, "RPBE": 5.0}, "r²SCAN+rVV10_in_the_middle": {"upward_polarisation_of_its_structure_at_no_field_uC_per_cm2": 119.0, "upward_displacement_field_uC_per_cm2": 122.0, "strain_across_the_film_percent": 0.3}, "r²SCAN+rVV10_cation_planes_from_the_bottom": {"height_A": [0.0, 2.63, 5.24, 7.83, 10.42, 13.02, 15.61, 18.21], "cations'_offset_above_their_layer's_anions_A": [0.53, 0.62, 0.61, 0.6, 0.6, 0.6, 0.59, 0.63], "that_offset_in_the_bulk_A": [0.58, 0.58, 0.58, 0.58, 0.58, 0.58, 0.58, 0.58], "states_at_the_Fermi_level_per_eV_and_cation": [0.013, 0.00076, 7.1e-05, 2.7e-05, 0.00014, 0.001, 0.006, 0.046], "cations'_mean_Bader_charge_e": [1.7, 1.7, 1.69, 1.69, 1.7, 1.69, 1.69, 1.58]}, "r²SCAN+rVV10_interfaces": {"bottom": {"outermost_cations_to_the_electrode's_first_plane_A": 2.31, "that_plane's_buckling_A": 0.48, "outermost_non-metals'_heights_beyond_those_cations_A": {"N": [0.49, 0.55, 0.55]}, "contacts_from_the_film_to_the_electrode": [{"pair": "N–B", "per_nm2": 10.6, "shortest_and_mean_A": [1.55, 1.56]}, {"pair": "Sc–B", "per_nm2": 21.1, "shortest_and_mean_A": [2.67, 2.82]}, {"pair": "Sc–Zr", "per_nm2": 3.5, "shortest_and_mean_A": [3.61, 3.61]}], "Bader_charge_of_the_electrode's_nearer_half_e_per_nm2": 5.36, "outermost_non-metals'_mean_Bader_charges_e": {"N": -1.82}, "search": "PET-MAD relaxed 192 structures, and DFT tried 4. In J/m² over the chosen one they had 0.05, 0.00, 0.26, 0.14 in r²SCAN+rVV10, roughly, and -0.15, 0.00, 0.04, 0.08 on PET-MAD."}, "top": {"outermost_cations_to_the_electrode's_first_plane_A": 2.3, "that_plane's_buckling_A": 0.09, "outermost_non-metals'_heights_beyond_those_cations_A": {"N": [-0.63, -0.63, -0.62]}, "contacts_from_the_film_to_the_electrode": [{"pair": "Ga–B", "per_nm2": 7.0, "shortest_and_mean_A": [2.23, 2.23]}, {"pair": "Sc–B", "per_nm2": 7.0, "shortest_and_mean_A": [2.44, 2.73]}], "Bader_charge_of_the_electrode's_nearer_half_e_per_nm2": -3.26, "outermost_non-metals'_mean_Bader_charges_e": {"N": -1.66}, "search": "PET-MAD relaxed 192 structures, and DFT tried 3. In J/m² over the chosen one they had 0.00, 0.30, 0.05 in r²SCAN+rVV10, roughly, and 0.00, 0.15, 0.16 on PET-MAD."}}, "r²SCAN+rVV10_structure": {"formula": "N24Sc8Ga16B24Zr9", "cell_A": [[5.725, 0.0, 0.0], [-2.862, 4.958, 0.0], [2.817, -1.646, 33.088]], "atoms_x_y_z_A": "B 0.96 4.96 -5.73; B -1.91 3.30 -5.73; B 0.96 1.65 -5.73; B -0.95 4.96 -5.69; B 1.92 3.31 -5.69; B -0.95 1.65 -5.69; Zr 0.01 3.30 -3.91; Zr 2.87 1.65 -3.91; Zr -2.85 4.96 -3.88; B 0.97 4.95 -2.53; B -1.89 3.30 -2.53; B 0.97 1.65 -2.53; B 1.89 3.25 -2.09; B -0.97 1.70 -2.09; B -0.88 4.95 -2.06; N -1.04 1.82 -0.55; N 1.83 3.13 -0.55; N -0.75 4.95 -0.49; Sc 2.85 4.95 -0.27; Ga 2.89 1.67 0.13; Ga 0.03 3.28 0.14; N 2.78 4.95 1.96; N 0.07 3.21 2.04; N 2.93 1.73 2.04; Sc -0.95 4.95 2.62; Ga -0.93 1.64 2.63; Ga 1.93 3.31 2.63; N 4.72 1.73 4.58; N 1.86 3.22 4.58; N -0.89 4.96 4.72; Ga 0.01 3.27 5.23; Ga 2.87 1.69 5.23; Sc 2.81 4.96 5.26; N 0.08 3.20 7.17; N 2.95 1.76 7.17; N 2.79 4.96 7.34; Sc -0.88 4.96 7.79; Ga -0.95 1.69 7.85; Ga 1.91 3.26 7.85; N 4.71 1.75 9.78; N 1.84 3.20 9.78; N -0.86 4.96 9.89; Sc 2.82 4.96 10.39; Ga 0.01 3.28 10.44; Ga 2.87 1.68 10.44; N 0.07 3.21 12.37; N 2.94 1.75 12.37; N 5.65 0.00 12.51; Sc 1.97 0.00 13.01; Ga -0.95 1.69 13.03; Ga 1.91 3.27 13.03; N 4.69 1.77 14.96; N 1.83 3.19 14.96; N -0.86 4.96 15.11; Sc 2.80 4.96 15.53; Ga 0.01 3.26 15.64; Ga 2.87 1.69 15.65; N 0.07 3.19 17.58; N 2.76 4.95 17.59; N 2.93 1.75 17.59; Sc -0.94 4.95 18.13; Ga -0.94 1.64 18.25; Ga 1.92 3.30 18.25; B 1.87 3.31 20.48; B 4.73 1.65 20.48; B 3.78 3.32 20.52; B 3.75 0.00 20.52; B 0.92 1.64 20.52; B 1.87 0.00 20.57; Zr -0.04 3.30 22.18; Zr 5.67 0.00 22.18; Zr 2.82 1.66 22.18; B 3.77 3.31 23.91; B 3.77 0.00 23.91; B 0.91 1.65 23.91; B 1.87 3.31 23.92; B 4.73 1.66 23.92; B 1.87 0.00 23.93; Zr -0.04 3.31 25.65; Zr 5.68 0.00 25.65; Zr 2.82 1.65 25.65"}}, "run_times": ["r²SCAN+rVV10 relaxation of the film's bulk crystal in VASP (12 atoms): 2,626 s on 32 vCPUs (AMD EPYC).", "r²SCAN+rVV10, PBEsol, LDA, RPBE, TASK band edges of the film's bulk crystal in VASP (12 atoms): 239 s on 32 vCPUs (AMD EPYC).", "HSE06 band edges of the film's bulk crystal in VASP (12 atoms): 3,749 s on 32 vCPUs (AMD EPYC).", "r²SCAN+rVV10 Berry phases and PBEsol optical permittivity of the film's bulk crystal in VASP (12 atoms): 886 s on 32 vCPUs (AMD EPYC).", "r²SCAN+rVV10 relaxation of an electrode's bulk crystal in VASP (3 atoms): 338 s on 16 vCPUs (AMD EPYC).", "search for an interface's structure with the learned potential PET-MAD, 2 runs (57 atoms): 316 to 317 s each on 32 vCPUs (AMD EPYC).", "first relaxation of a capacitor with the learned potential PET-MAD, 7 runs (69 to 81 atoms): 13 to 22 s each on 8 vCPUs (AMD EPYC).", "r²SCAN+rVV10 relaxation of a capacitor in VASP, with steps from PET-MAD, 7 runs (69 to 81 atoms): 686 to 1,410 s each on 32 vCPUs (AMD EPYC).", "r²SCAN+rVV10 single point of a capacitor in VASP, with Bader charges by critic2 (81 atoms): 811 s on 32 vCPUs (Intel Xeon).", "PBEsol, LDA, RPBE single points of a capacitor in VASP (81 atoms): 751 s on 32 vCPUs (AMD EPYC).", "PBEsol single point of a capacitor in VASP (81 atoms): 384 s on 32 vCPUs (Intel Xeon).", "r²SCAN+rVV10 single point of a capacitor with spin in VASP (81 atoms): 1,257 s on 32 vCPUs (Intel Xeon).", "r²SCAN+rVV10 band edges and Berry phase of a crystal that repeats the film's middle in VASP (12 atoms): 105 s on 32 vCPUs (AMD EPYC)."]}